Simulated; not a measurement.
{"formula": "Bi2Te", "space_group": "P-3m1", "property": "phonon-limited electrical resistivity", "method": {"name": "An attempt at harmonic phonons and their coupling to the electrons by linear response in PBEsol, with spin–orbit coupling", "program": "dft", "known_error": "In our tests on 16 heavy metals it gave 0.6 to 1.3 times the measured resistivities, and typically 0.85 times."}, "notes": ["It's in PBEsol since we don't run r²SCAN's linear response with spin–orbit coupling."], "caution": "Some of these results are doubtful; see the notes after them.", "structure": {"cell": {"a": 4.466, "c": 18.233}, "sites": [["Bi", "2c", 0, 0, 0.3412], ["Bi", "2d", "1/3", "2/3", 0.1091], ["Bi", "2d", "1/3", "2/3", 0.4308], ["Te", "1a", 0, 0, 0], ["Te", "2d", "1/3", "2/3", 0.7984]], "relaxed_in": "r²SCAN+rVV10", "starting_structure": "a calculated one from the Alexandria database"}, "values": {"resistivity_300K_microohm_cm": null}, "ground_state": {"method": "r²SCAN+rVV10", "program": "dft", "energy_above_hull_meV_per_atom": 5, "magnetic_order": "none"}, "notes_on_the_results": {"notes": ["No value is given. On its mesh of k-points, and without spin–orbit coupling, PBEsol gives it a gap of about 0.1 eV, so the linear response wasn't started. The crystal may be a semiconductor, or a semimetal whose small pockets that mesh misses.", "The run wasn't on the structure given, but on the one to which it relaxes again in PBEsol without dispersion forces or spin–orbit coupling.", "The remaining notes are on the crystal's structure and ground state.", "The ground state's bands, in r²SCAN+rVV10, touch or overlap only slightly, and that functional can close a real gap."]}, "run_times": {"this_property": ["PBEsol single point (9 atoms, 36 k-points): 6 s on 4 vCPUs (Intel Xeon).", "PBEsol relaxation (9 atoms, 98 k-points, 7 steps): 15 s on 4 vCPUs (Intel Xeon).", "PBEsol relaxation, 2 runs (9 atoms): 6 s (225 k-points, 5 steps) and 9 s (363 k-points, 4 steps) on 16 vCPUs.", "Together these used 5.4 vCPU-minutes."]}}